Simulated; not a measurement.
{"formula": "CaYAuTe3", "space_group": "P2_1/m", "property": "electronic permittivity and Born charges", "method": {"name": "HSE06 perturbation theory, with the ions held, on the structure from r²SCAN+rVV10", "program": "dft", "known_error": "In our tests of HSE06 on 19 crystals without moments, the electronic permittivity was typically 2% from the measured one, and at worst 35% too low."}, "notes": ["The structure's stability wasn't tested in HSE06.", "The values leave out spin–orbit coupling.", "The remaining notes are on the crystal's structure and ground state.", "Without spin–orbit coupling, a narrow gap in r²SCAN+rVV10 of a compound of Sb, Te, Hg or Tl can be too wide as well as too narrow."], "caution": "Some of these results are doubtful; see the notes after them.", "values": {"electronic_permittivity": null, "refractive_index": null, "principal_refractive_indices": null, "birefringence": null, "reflectance_below_the_gap": null, "electronic_polarisability_Å3_per_formula_unit": null, "electronic_permittivity_tensor": null, "born_charges_e": null}, "structure": {"cell": {"a": 8.352, "b": 4.255, "c": 10.148, "beta": 103.1}, "sites": [["Ca", "2e", 0.209, 0.25, 0.2808], ["Y", "2e", 0.6814, 0.25, 0.1737], ["Au", "2e", 0.0927, 0.25, 0.586], ["Te", "2e", 0.0659, 0.25, 0.8524], ["Te", "2e", 0.5881, 0.25, 0.8557], ["Te", "2e", 0.7128, 0.25, 0.4776]], "relaxed_in": "r²SCAN+rVV10", "starting_structure": "a calculated one from the Open Quantum Materials Database"}, "ground_state": {"method": "r²SCAN+rVV10", "program": "dft", "energy_above_hull_meV_per_atom": 32, "magnetic_order": "none"}, "notes_on_the_results": {"notes": ["The numbers that follow are only as calculated, and are too unsure to count as results. The response to a field didn't converge with the k-points of our usual mesh, and no finer one was run.", "Electronic permittivity ε∞, with the ions held: 8.95 along b, and from 8.06 to 8.65 in the plane of a and c, with a mean of 8.55. Well below the gap and above the vibrations, the mean gives a refractive index of 2.924, and the birefringence is 0.153.", "Born charges in e, as means over directions: Ca +2.86 (principal values +2.41, +2.92 and +3.26), Y +3.53 (principal values +2.16, +4.17 and +4.25), Au +0.87 (principal values +0.48, +0.96 and +1.17), Te1 −2.24 (principal values −2.80, −2.32 and −1.59), Te2 −2.59 (principal values −2.87, −2.60 and −2.30), Te3 −2.43 (principal values −2.87, −2.58 and −1.84).", "Where the gap without exact exchange is narrow or closed, as it is here, HSE06's electronic permittivity can be far off."]}, "run_times": {"this_property": ["HSE06 single point (12 atoms, 30 k-points): 37 s on 16 vCPUs (Intel Xeon).", "HSE06 DFPT permittivity and Born charges with their ground state (12 atoms, 30 k-points): 22 min on 32 vCPUs (Intel Xeon).", "Together these used 12 vCPU-hours."]}}